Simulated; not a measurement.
{"formula": "RbAgPuCl6", "space_group": "P-31c", "property": "orbital make-up of the electronic states", "method": {"name": "r²SCAN+U (U = 1 eV on Pu), with Löwdin's projections of the states", "program": "dft", "known_error": "We haven't tested it with a U on an f shell, and without a U another choice of orbitals often changes a share by 10 to 60% of itself, and typically moves a centre by 0.1 eV, or by 0.3 for an early metal's d and 0.7 for a metal's p."}, "notes": ["The DFT code projects the states on free atoms' orbitals, made orthogonal by Löwdin's method, and our own script averages over energy, so counts and shares are approximate.", "A shell's centre is the mean energy of the middle 80% of its filled states, over all its element's atoms, and its marks are the means around their 10% and 90% points. Its count includes its share of the bonds, so a formally empty shell has one too.", "Energies are from the valence-band top, and states are counted down to −12 eV, or −17 for Rb 4p, Pu 6d and Cl 3p. A shell may have gaps between its marks, so its centre is a mean and needn't be a level. Weight in a distant band can pull a mark far out, and the centre too.", "The U lowers the filled states of the shell that it acts on and raises the empty ones, so these figures depend on its size.", "In reality the 5f states of Pu are much changed by spin–orbit coupling and by correlation, which are left out, so their figures are only a rough guide.", "The shares of the highest filled and the lowest empty state are means over any states that are degenerate with them. Those within 0.3 eV can differ, since a flatter band nearby can outweigh that state.", "The rest of the states lies in shells that aren't named, such as most elements' outer s, or in no orbital, as between the atoms. Most metals' empty p shells aren't projected on, so their neighbours' counts and shares take in part of that weight.", "The d shell of Pu is wide enough to take in part of the neighbours' states, so its weight in the filled states can be too high.", "These states are calculated without spin–orbit coupling, which would split Rb 4p.", "The remaining notes are on the crystal's structure and ground state.", "r²SCAN+U can choose the wrong magnetic order, or give one to a crystal that really has none."], "caution": "The crystal's structure or ground state is in some doubt; see the notes after the results.", "structure": {"cell": {"a": 6.905, "c": 14.735}, "sites": [["Rb", "2b", 0, 0, 0], ["Ag", "2c", "1/3", "2/3", 0.25], ["Pu", "2d", "2/3", "1/3", 0.25], ["Cl", "12i", 0.0153, 0.367, 0.6472]], "relaxed_in": "r²SCAN+U (U = 1 eV on Pu)", "starting_structure": "a calculated one from the Alexandria database"}, "values": {"filled_shells": {"Rb 4p": {"electrons_per_atom": 6.0, "centre_eV": -9.53, "lower_mark_eV": -9.6, "upper_mark_eV": -9.5}, "Ag 4d": {"electrons_per_atom": 9.9, "centre_eV": -1.46, "lower_mark_eV": -3.1, "upper_mark_eV": -0.1}, "Pu 6d": {"electrons_per_atom": 2.2, "centre_eV": null, "lower_mark_eV": null, "upper_mark_eV": -2.3}, "Pu 5f": {"electrons_per_atom": 4.8, "centre_eV": -2.38, "lower_mark_eV": -3.1, "upper_mark_eV": -1.2}, "Cl 3p": {"electrons_per_atom": 5.4, "centre_eV": -2.36, "lower_mark_eV": -3.4, "upper_mark_eV": -1.0}}, "shares_within_0.3_eV_of_the_valence_band_top_percent": {"Ag 4d": 52, "Cl 3p": 44, "Pu 5f": 2, "Pu 6d": 1, "the rest": 1}, "shares_within_0.3_eV_of_the_conduction_band_bottom_percent": {"Pu 5f": 83, "Cl 3p": 14, "Ag 4d": 1, "the rest": 2}, "shares_of_the_highest_filled_state_percent": {"Ag 4d": 50, "Cl 3p": 47, "Pu 5f": 1, "the rest": 1}, "shares_of_the_lowest_empty_state_percent": {"Pu 5f": 92, "Cl 3p": 6, "Ag 4d": 1, "the rest": 2}, "other_spins_edge_below_the_valence_band_top_eV": 0.09, "other_spins_edge_above_the_conduction_band_bottom_eV": 1.11, "top_and_bottom_have_opposite_spins": false}, "ground_state": {"method": "r²SCAN+U", "program": "dft", "energy_above_hull_meV_per_atom": 14, "magnetic_order": "ferromagnetic", "kind_of_order_is_decided_in_this_method": false}, "notes_on_the_results": {"notes": ["Part of Pu 6d lies far down, among the s bands, which pull its lower mark down to −14.6 eV, and can pull its centre too, which comes out at −5.65 eV, so neither is given as a value.", "The highest energy at which Rb 4p holds most of the states is −9.47 eV, and the next band begins 5.70 eV above that.", "The remaining notes are on the crystal's structure and ground state.", "The ground state's moments on plutonium are the spins alone, without the orbital moments that spin–orbit coupling brings. The real moments on plutonium, and their order, may be quite different, or they may vanish.", "The magnetic order is undecided, since the lowest states are too close to rank with confidence.", "An order of the f orbitals strains the crystal by up to 1.4% and shifts atoms by up to 0.05 Å, which is averaged out in the structure that is given.", "The electrons with a U may settle in several states, and this is the lowest that a search found in this cell. An order of f orbitals can distort a crystal far more here than it really does."]}, "run_times": {"this_property": ["r²SCAN+U single point with density of states (18 atoms, 75 k-points, 324-point k-mesh for the density of states, spin-polarised): 1.8 min on 16 vCPUs (AMD EPYC)."]}}